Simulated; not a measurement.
{"formula": "LaFe4Sb12", "space_group": "Im-3", "property": "relaxed structure and ground state", "method": {"name": "r²SCAN+rVV10", "program": "dft", "spin_orbit_shift_from": {"band gap": "r²SCAN+rVV10+SOC", "formation energy": "r²SCAN+rVV10+SOC"}, "in_general": "The crystal is relaxed with density functional theory in a plane-wave PAW code, using r²SCAN+rVV10, with spin. That is r²SCAN, a meta-GGA functional, with the nonlocal rVV10 term for dispersion forces. DFT starts from a learned potential's guess (PET-MAD or PET-OMat) where that lies near the starting structure, and from the starting structure too where the guess goes far. A few collinear magnetic orders are tried wherever a moment survives, and the relaxation keeps the starting symmetry unless such an order lowers it. All this is at 0 K, for perfectly ordered crystals, without zero-point energy, spin–orbit coupling or a Hubbard U.", "caveats": ["In our tests, without rVV10, r²SCAN made most magnetic metals' net moments too large, a few by over half. A weak moment can be several times too large, and even a large one may not be real.", "r²SCAN puts the magnetic metals Cr, Fe and Co too low in energy beside many of their compounds, so one that has been made can seem unstable, most of all where that element is among its competing phases. In our tests, the formation energies of CoSb, Co₂P, Zr₂Co, HfCo₂, FeGe, FeSi and Cr₃Si lay about 0.1 to 0.2 eV per atom above measured ones, but those of Pt's alloys with Cr or Fe (CrPt₃, FePt, FePt₃ and Fe₃Pt) lay about as far below."]}, "notes": ["r²SCAN puts the magnetic metals Cr, Fe and Co too low in energy beside many of their compounds, so one that has been made can seem unstable, most of all where that element is among its competing phases. In our tests, the formation energies of CoSb, Co₂P, Zr₂Co, HfCo₂, FeGe, FeSi and Cr₃Si lay about 0.1 to 0.2 eV per atom above measured ones, but those of Pt's alloys with Cr or Fe (CrPt₃, FePt, FePt₃ and Fe₃Pt) lay about as far below.", "In our tests, without rVV10, r²SCAN made most magnetic metals' net moments too large, a few by over half. A weak moment can be several times too large, and even a large one may not be real."], "structure": {"cell": {"a": 9.129}, "sites": [["La", "2a", 0, 0, 0], ["Fe", "8c", 0.25, 0.25, 0.25], ["Sb", "24g", 0, 0.1616, 0.3365]], "relaxed_in": "r²SCAN+rVV10", "starting_structure": "a calculated one from the Materials Project", "before_relaxation": {"space_group": "Im-3", "cell": {"a": 9.139}, "sites": [["La", "2a", 0, 0, 0], ["Fe", "8c", 0.25, 0.25, 0.25], ["Sb", "24g", 0, 0.1626, 0.3357]]}}, "values": {"volume_Å3_per_atom": 22.37, "density_g_per_cm3": 7.96, "formation_energy_eV_per_atom": -0.163, "cohesive_energy_eV_per_atom": 3.54, "band_gap_eV": 0.0, "formation_energy_with_spin_orbit_eV_per_atom": -0.16, "band_gap_with_spin_orbit_eV": 0.0, "magnetic_order": "antiferromagnetic", "net_spin_moment_μB_per_formula_unit": 0.0, "largest_atomic_spin_moment_μB": 1.04}, "notes_on_the_results": {"notes": ["Relaxed LaFe₄Sb₁₂: space group Im-3, 17 atoms in the primitive cell, 22.37 Å³ per atom, 7.96 g/cm³", "Neighbours: La has 12 Sb at 3.41 Å [distorted icosahedron]. Fe has 6 Sb at 2.55 Å [octahedron, angles 85 to 95°]. Sb has 2 Fe at 2.55 Å (127° apart), 2 Sb at 2.95 and 2.99 Å and 1 La at 3.41 Å. The shortest La–Fe distance is 3.95 Å.", "Formation energy: −0.163 eV per atom, from double hcp La (space group P6_3/mmc), ferromagnetic bcc Fe (space group Im-3m) and rhombohedral Sb (space group R-3m).", "Magnetism: antiferromagnetic, with no net moment. Spins are opposed in all of the Fe–Fe pairs at 4.56 Å and in none at 6.45 Å. The spins form alternating (111) layers, 2.6 Å apart. The moments within atomic spheres, whose radii are about 0.4 of each atom's shortest bond and so grow with it, are Fe ±1.04 μB.", "This is the lowest state found from 11 collinear starts. On the structure relaxed from parallel spins, rougher runs with fewer k-points give the states these energies in meV per Fe, by the share of Fe–Fe pairs that are opposed: this order (all at 4.55 Å), −7.9; half at 4.55 Å (0.5 to 0.8 μB on Fe), −3.3; 1/3 at 4.55 Å (0.8 μB on Fe), −3.2; parallel (0.5 μB on Fe), 0. With each relaxed and with the full k-points, this state lies 10.7 meV per Fe below parallel spins. The list leaves out further states, from +7.1 up.", "Band gap (r²SCAN+rVV10): none, so it is a metal. The density of states at the Fermi level, averaged over about 0.1 eV, is 0.24 per eV per atom.", "In r²SCAN+rVV10 it is a metal with spin–orbit coupling and without it. The coupling raises the density of states at the Fermi level by 0.01 per eV per atom, to 0.25.", "Spin moments in μB with the coupling (and without it, on the same k-mesh), started from the ground state's own along c: Fe 1.04 (1.04). Orbital moments aren't counted.", "In r²SCAN+rVV10 the coupling raises the formation energy by 0.003 eV per atom, to −0.160."]}, "run_times": {"this_calculation": ["r²SCAN+rVV10 single point, 3 runs (17 atoms): from 8 s (5×5×5 k-mesh, light settings) to 13 s (3×3×3 k-mesh, spin-polarised) on 4 vCPUs (AMD EPYC), summing to 30 s.", "r²SCAN+rVV10 single point, 15 runs (spin-polarised): from 6 s (17 atoms, 5×5×5 k-mesh, light settings) to 46 s (34 atoms, 128 k-points) on 16 vCPUs, summing to 4.2 min.", "r²SCAN+rVV10 relaxation, 5 runs (spin-polarised): from 15 s (17 atoms, 5×5×5 k-mesh, 5 steps) to 32 s (34 atoms, 54 k-points, 6 steps) on 16 vCPUs (AMD EPYC), summing to 1.9 min.", "r²SCAN+rVV10 single point (17 atoms, 5×5×5 k-mesh, spin-polarised, light settings): 28 s on 16 vCPUs (AMD EPYC).", "r²SCAN+rVV10 single point with band energies (34 atoms, 128 k-points, bands at 32 k-points, spin-polarised): 51 s on 16 vCPUs (AMD EPYC).", "r²SCAN+rVV10 single point with density of states (34 atoms, 32 k-points, 256-point k-mesh for the density of states, spin-polarised): 27 s on 16 vCPUs (AMD EPYC).", "r²SCAN+rVV10+SOC single point with density of states (34 atoms, 32 k-points, 256-point k-mesh for the density of states): 46 min on 16 vCPUs (AMD EPYC).", "Together these used 14 vCPU-hours."]}}